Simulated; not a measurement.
{"formula": "NaGaSi3O8", "space_group": "P-1", "property": "effective masses", "method": {"name": "r²SCAN without spin–orbit coupling or phonons, as the bare bands' conductivity masses, averaged over each edge's carriers at 300 K", "program": "The DFT code and BoltzTraP2 26.3.1", "known_error": "We have no test on bands as narrow as its holes', whose masses depend strongly on the functional, and whose real carriers often hop as small polarons, while in our tests the electrons' masses of 12 semiconductors were 8% off HSE06's."}, "notes": ["A carrier's mass is the harmonic mean over directions.", "The distance to the next band is the least at one k-point, among the states within 0.1 eV of the edge.", "Coordinates of k are in the reciprocal axes of the conventional cell.", "The remaining notes are on the crystal's structure and ground state.", "The gap in r²SCAN is typically 20 to 30% too narrow, by our tests."], "structure": {"cell": {"a": 7.222, "b": 7.425, "c": 7.787, "alpha": 115.39, "beta": 107.29, "gamma": 100.45}, "sites": [["Na", "2i", 0.1463, 0.2767, 0.249], ["Ga", "2i", 0.2043, 0.8406, 0.18], ["Si", "2i", 0.2424, 0.1797, 0.823], ["Si", "2i", 0.3098, 0.5833, 0.8016], ["Si", "2i", 0.3606, 0.7904, 0.5565], ["O", "2i", 0.0428, 0.1135, 0.8648], ["O", "2i", 0.181, 0.7085, 0.9113], ["O", "2i", 0.2247, 0.3322, 0.7243], ["O", "2i", 0.2666, 0.9702, 0.6609], ["O", "2i", 0.2654, 0.6896, 0.3063], ["O", "2i", 0.2792, 0.5894, 0.5878], ["O", "2i", 0.3897, 0.1149, 0.3302], ["O", "2i", 0.444, 0.3093, 0.0469]], "relaxed_in": "r²SCAN", "starting_structure": "a calculated one from the Open Quantum Materials Database"}, "values": {"electron_mass_mₑ": 0.51, "electron_masses_by_direction_mₑ": {"at 3° from c": 0.48, "at 4° from the normal to the bc plane": 0.51, "at 25° from the normal to the ac plane": 0.53}, "electron_density_of_states_mass_mₑ": 0.5, "effective_density_of_conduction_states_at_300_K_per_cm3": 8.9e+18, "conduction_bottom_at": "Γ", "distance_to_the_next_conduction_band_eV": 2.45, "hole_mass_mₑ": 7.4, "hole_masses_by_direction_mₑ": {"at 2° from [111]": 3.0, "at 17° from [10−1]": 25, "at 13° from [1−11]": 35}, "hole_density_of_states_mass_mₑ": 11, "effective_density_of_valence_states_at_300_K_per_cm3": 9.7e+20, "valence_top_at": "near k = (0.28, 0.17, −0.37)", "distance_to_the_next_valence_band_eV": 0.02}, "ground_state": {"method": "r²SCAN", "program": "dft", "energy_above_hull_meV_per_atom": 1, "magnetic_order": "none"}, "run_times": {"this_property": ["r²SCAN single point with band energies, 6 runs (26 atoms, 36 k-points): from 4 s (bands at 1 k-point) to 32 s (bands at 320 k-points) on 16 vCPUs, summing to 1.9 min.", "BoltzTraP2, band interpolation and Boltzmann transport (26 atoms, 7 bands, 583 irreducible k-points): 7 s on 4 vCPUs (AMD EPYC).", "Together these used 31 vCPU-minutes."]}}